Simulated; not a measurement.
{"formula": "YCu", "space_group": "Pnma", "property": "plasma frequency and Fermi velocity", "method": {"name": "r²SCAN", "program": "The DFT code and BoltzTraP2 26.3.1", "known_error": "In our tests on 28 metals, its plasma frequencies missed the measured ones by 13% in the median and were mostly too high, most of all in the magnets Fe and FeSn, at 1.7 and 2.6 times the measured."}, "notes": ["BoltzTraP2 interpolated the bands from 1386 irreducible k-points. The sums over the Fermi surface are at 300 K, without spin–orbit coupling. The plasma frequency is Drude's, unscreened. All electrons are taken to have one mean free path λ, which isn't calculated. Correlations that make electrons heavier are left out."], "structure": {"cell": {"a": 7.19, "b": 4.484, "c": 5.33}, "sites": [["Y", "4c", 0.181, 0.25, 0.1324], ["Cu", "4c", 0.031, 0.25, 0.6219]], "relaxed_in": "r²SCAN", "starting_structure": "a calculated one from the Open Quantum Materials Database"}, "values": {"plasma_frequency_eV": 3.02, "rms_fermi_velocity_1e5_m_per_s": 3.44, "resistivity_times_mean_free_path_1e-16_ohm_m2": 20.4, "lowest_plasma_frequency_eV": 2.88, "highest_plasma_frequency_eV": 3.25, "resistivity_times_mean_free_path_along_best_axis_1e-16_ohm_m2": 17.5, "resistivity_times_mean_free_path_along_worst_axis_1e-16_ohm_m2": 22.4}, "ground_state": {"method": "r²SCAN", "program": "dft", "energy_above_hull_meV_per_atom": 0, "magnetic_order": "none"}, "notes_on_the_results": {"notes": ["The plasma frequency is 3.25 eV along a, 2.91 along c and 2.88 along b, with a root mean square of 3.02.", "The resistivity times λ is 17.5 × 10⁻¹⁶ Ω m² along a, 21.9 along c and 22.4 along b, with a harmonic mean of 20.4."]}, "run_times": {"this_property": ["r²SCAN single point with band energies (8 atoms, 252 k-points, bands at 92 k-points): 20 s on 4 vCPUs (AMD EPYC).", "r²SCAN single point with band energies, 7 runs (8 atoms, 252 k-points): from 11 s (bands at 210 k-points) to 20 s (bands at 693 k-points) on 16 vCPUs, summing to 1.9 min.", "BoltzTraP2, band interpolation and Boltzmann transport, 4 runs (8 atoms, 8 bands): from 3 s (92 irreducible k-points) to 11 s (1,386 irreducible k-points) on 4 vCPUs (Intel Xeon), summing to 22 s.", "Together these used 34 vCPU-minutes."]}}